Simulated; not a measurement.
{"formula": "LaYO3", "space_group": "Pnma", "property": "point defect", "of": {"defect": "La vacancy"}, "method": {"name": "r²SCAN supercell at one k-point, searched from several starting structures in PBEsol, corrected for its size, and set against HSE06's band edges, with the energies of the states that are stable or nearly so from a larger supercell of 200 atoms", "program": "VASP 6.6.1, with our DFT code for the band edges and the permittivity, and pydefect 0.10.1 for the correction", "known_error": "This sort of defect wasn't checked systematically, but donors' levels deeper than 0.1 eV were 0.4 eV from measured ones on average, and anion vacancies' 0.6 eV, and localised holes were up to 0.8 eV too deep; formation energies were 0.5 eV off for Schottky and Frenkel pairs, nearly all in halides, and a like calculation of neutral oxygen vacancies was 0.8 eV off; those tests had no larger supercell."}, "notes": ["Charges from +3 to −3 were calculated, in a supercell of 80 atoms whose images lie 11.8 Å apart. There, at one mean-value k-point, away from Γ, VASP relaxed 38 defect structures with PBEsol, and then, with r²SCAN, the best at each charge that the defect held. A relaxation stops, often at its first step in the second functional, once it is predicted to gain under 4 meV more in the first or 8 meV in the second, and that gain is counted. One that runs out of steps may have up to 50 meV left. The size correction (after Kumagai and Oba) uses a static permittivity of 29 to 58 by axis.", "The remaining notes are on the crystal's structure and ground state.", "The gap in r²SCAN is typically 20 to 30% too narrow, by our tests."], "caution": "Some of these results are doubtful; see the notes after them.", "values": {"host_band_gap_eV": 6.31, "stable_charges": null, "transition_levels": [{"charges": "+2/+1", "above_valence_band_eV": null, "below_conduction_band_eV": null}, {"charges": "+1/-1", "above_valence_band_eV": null, "below_conduction_band_eV": null}, {"charges": "-1/-2", "above_valence_band_eV": null, "below_conduction_band_eV": null}, {"charges": "-2/-3", "above_valence_band_eV": null, "below_conduction_band_eV": null}], "formation_energy_with_fermi_level_at_valence_band_top_eV": {"+2": null, "+1": 3.16, "0": null, "-1": 5.6, "-2": null, "-3": 8.44}, "formation_energy_with_fermi_level_in_mid_gap_eV": -1.03, "growth_for_these_energies": {"favours_the_defect": "most", "chemical_potentials_from_elements_at_0_K_eV": {"La": -7.56}, "in_equilibrium_with": ["the phases into which the crystal would decompose, in its place", "O₂ gas at 1000 K and 1 bar", "solid La₂O₃ from the Materials Project"]}, "opposite_growth": {"chemical_potentials_from_elements_at_0_K_eV": {"La": 0.0}, "in_equilibrium_with": ["the phases into which the crystal would decompose, in its place", "elemental La"], "adds_to_formation_energy_eV": 7.56}, "unpaired_electrons": {"+2": 1, "+1": 0, "-1": 0, "-2": 1, "-3": 0}}, "structure": {"cell": {"a": 6.089, "b": 8.526, "c": 5.884}, "sites": [["La", "4c", 0.049, 0.25, 0.4843], ["Y", "4a", 0, 0, 0], ["O", "4c", 0.4405, 0.25, 0.6296], ["O", "8d", 0.1937, 0.569, 0.692]], "relaxed_in": "r²SCAN", "starting_structure": "a calculated one from the Materials Project"}, "ground_state": {"method": "r²SCAN", "program": "our DFT code", "energy_above_hull_meV_per_atom": 16, "magnetic_order": "none"}, "notes_on_the_results": {"notes": ["Aligned by the mean electrostatic potential, HSE06's valence-band top lies 0.73 eV below r²SCAN's, and its conduction-band bottom 0.56 eV above r²SCAN's, whose gap is 5.02 eV with the supercell's settings. Unless it is said below, a deep level stays put while those edges move, so its depth changes by that edge's shift.", "With r²SCAN, VASP also relaxed the states that are stable or nearly so in a larger supercell, of 200 atoms whose images lie 15.8 Å apart, and corrected them likewise. That changed their energies by +0.12 eV at +1, +0.16 eV at 0, +0.04 eV at −1, −0.08 eV at −2 and −0.14 eV at −3. The results include those changes, while the structures, the relaxation that follows a capture and the energy of any state that wasn't run there are the first cell's. A still larger cell might move the formation energy by up to as much again, either way.", "Not every state passed its checks in the larger supercell: at a charge of +2, not every run there finished and came to rest; at a charge of −2, not every run there finished and came to rest (in the form with the hole trapped). So that cell gives no settled energy at a charge of +2 or −2. Any figure for those charges is only rough, and takes its change from the nearest states that passed, as +0.12 eV at +2. Any figure for a trapped hole that failed has the first cell's binding, and is only rough. That leaves the list of stable charges and the levels (+2/+1), (+1/−1), (−1/−2) and (−2/−3) unsettled.", "The level (−1/−2) isn't settled, since if the localised hole comes out too deep, it comes out too near the valence band. The crossing (−1/−3) doesn't depend on that, and lies 1.42 eV above the valence-band top. At the level (−2/−3) the hole is localised on a single O (one with 2 La and 2 Y neighbours). Its energy is taken from the orbital that it empties, in the distorted cell with that orbital filled, since r²SCAN would spread it out, and moves with the valence-band top from r²SCAN to HSE06.", "At a charge of −3, its 6 nearest O (at first 2.37 to 2.79 Å away) move by 0.2 to 0.7 Å outwards. At a charge of −1, its 6 nearest O (at first 2.37 to 2.79 Å away) move by up to 0.8 Å outwards and 0.2 Å inwards, and two O have formed a bond of 1.52 Å. At a charge of +1, one O atom nearby moves 2.9 Å, into the empty site, and then has 2 O at 1.48 Å. At a charge of +2, with one unpaired electron and 75% of the atoms' spin on three O, one O atom nearby moves 2.8 Å, into the empty site, and then has 2 O at 1.37 Å. At a charge of −2 the defect has the localised hole. 77% of its orbital is on one O. The O's 2 bonds to Y, of 2.16 Å, lengthen by 0.14 Å, and its 2 bonds to La, of 2.40 to 3.38 Å, change by between −0.29 and +0.30 Å. The O moves 0.31 Å relative to those neighbours.", "These energies put the crystal 16 meV per atom above its competing phases of other formulas, which is within the functional's error, so it is taken as level with them, which narrows the chemical potentials' range or fixes them.", "The following capture's numbers are only for information, and aren't settled, since the energy of one of its two charges isn't. At a charge of −2 the defect can capture an electron from the conduction-band bottom, which frees 4.79 eV. The atoms then move, by 4.4 amu^½ Å in mass-weighted distance, and give 1.18 eV to phonons, so the emission peaks at 3.61 eV. Of that relaxation, 0.40 eV is the correction for the cell's size, mostly for the ions' polarisation beyond it. The motion and its forces are only those within the cell. By the forces that set off that motion, the phonons' mean energy is 45 meV, and so the Huang–Rhys factor is 26. That makes the band 0.54 eV wide at half its height in the cold, and 0.65 eV at 300 K. The two states' parabolas cross 2.8 eV up, which is the classical barrier to capture without light. Any error in HSE06's gap passes into these energies. Stiff modes rule the phonons' mean energy, so the Huang–Rhys factor is a lower bound. In our tests in GaN, this method's emission peaks were 0.15 to 0.9 eV too low.", "At a charge of +1 and 0 at least one starting structure didn't settle, or rearranged the whole cell, and is left out. At a charge of −1 or above, the vacancy's holes can bond the anions around it in many ways. So further starting structures brought those anions together, or moved one towards the empty site. The most promising new structures, if any, were also relaxed in r²SCAN, and count where it finds them clearly lower. A still lower one isn't ruled out. Much of the conduction-band bottom lies on La, whose 4f levels r²SCAN misplaces, so the defect's levels are less sure than usual.", "This method gives each carrier all of its band edge's move from r²SCAN to HSE06, or none of it, though a carrier may really take a part. Carriers that several atoms near the defect share, or that spread widely only in the larger supercell, are given none, which may leave the calculated state too low at a charge of +2 and 0. So the energy at a charge of +2 turns on that, and isn't settled. That leaves the list of stable charges and the level (+2/+1) unsettled.", "With the Fermi level at the valence-band top, Y on La's site and a distant vacancy of Y together seem to cost less, so there this vacancy may turn into such a pair. By this method a hole also traps itself in the perfect crystal, by 0.43 eV, so no more than the rest of its depth binds it to the defect.", "These numbers aren't settled, and are only for information. With the Fermi level at the valence-band top, the formation energy came out at 2.35 eV at a charge of +2 and 6.92 eV at −2. A localised carrier's energy is from an orbital of the distorted cell without it, and moves with its band edge from r²SCAN to HSE06.", "O₂ is taken as no richer than at 1000 K and 1 bar, and all else is at 0 K. With the Fermi level near enough to the conduction-band bottom its energy is below zero, so it would form until it had pushed the Fermi level back.", "Only the nearest neighbours are listed, so longer bonds may be left out. HSE06 often makes so wide a gap too narrow, by a few tenths of an eV or, in the widest, by over 2 eV, so levels may lie further from one edge or both than is given, and one just inside the true gap may be missed. The edges' error also passes into the formation energies of charged states, and of those with a shallow or localised carrier.", "At some charges this defect may be lower with a carrier that traps itself beside it, since such a trap wasn't sought at every charge. So the values that this is likeliest to change aren't given, and the others are for the structures that were found."]}, "run_times": {"this_property": ["Our DFT code, r²SCAN single point (20 atoms, 36 k-points): 6 s on 4 vCPUs (AMD EPYC 9R45).", "Our DFT code, HSE06 single point with band energies (20 atoms, 24 k-points, bands at 8 k-points): 1.9 min on 16 vCPUs (AMD EPYC).", "Our DFT code, r²SCAN single point with band energies (20 atoms, 64 k-points, bands at 4 k-points): 11 s on 4 vCPUs (AMD EPYC).", "Our DFT code, r²SCAN DFPT Γ-point phonons, permittivity and Born charges with their ground state (20 atoms, 36 k-points, further k-points of its own for the field's response): 5 s on one H100 GPU.", "pydefect, finite-size charge corrections, 50 runs: 2 to 3 s each on 4 vCPUs, summing to 2.0 min.", "Its runs, timed or not, include those on the perfect crystal, and any on an element, but not those behind its hull of competing phases."]}}